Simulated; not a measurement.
{"formula": "BaIn2Ge2", "space_group": "P-3m1", "property": "band gap", "method": {"name": "HSE06, without phonons or spin–orbit coupling, but for the values that name the coupling", "program": "dft", "known_error": "In our tests HSE06 closed several narrow gaps, of up to 0.3 eV, and an optical one of 0.75 eV. A zero can also be false where the real crystal has a lower symmetry."}, "values": {"band_gap_eV": 0.0, "band_gap_with_spin_orbit_eV": 0.0}, "structure": {"cell": {"a": 4.559, "c": 7.921}, "sites": [["Ba", "1a", 0, 0, 0], ["In", "2d", "1/3", "2/3", 0.3674], ["Ge", "2d", "1/3", "2/3", 0.7346]], "relaxed_in": "r²SCAN", "starting_structure": "a calculated one from the Alexandria database"}, "ground_state": {"method": "r²SCAN", "program": "dft", "energy_above_hull_meV_per_atom": 0, "band_gap_eV": 0.0, "magnetic_order": "none"}, "notes_on_the_results": {"notes": ["When HSE06 is made self-consistent with spin–orbit coupling, there is still no gap."]}, "run_times": {"this_property": ["HSE06 single point with band energies (5 atoms, 144 k-points, bands at 1 k-point): 37 s on 16 vCPUs (AMD EPYC).", "r²SCAN+SOC single point with band energies (5 atoms, 243 k-points, with a search for the band edges over many further k-points): 11 s on 16 vCPUs (AMD EPYC).", "HSE06+SOC single point with band energies (5 atoms, 144 k-points, bands at 1 k-point): 6.4 min on 16 vCPUs (AMD EPYC).", "Together these used 1.9 vCPU-hours."]}}